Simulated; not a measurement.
{"formula": "Li2CeMnCl8", "space_group": "P2/m", "property": "orbital make-up of the electronic states", "method": {"name": "r²SCAN+U+rVV10 (U = 1.7 eV on Mn), with Löwdin's projections of the states", "program": "our DFT code", "known_error": "In our tests on eleven compounds of Cr to Ni, VASP's U, which acts on other orbitals than our DFT code's, gave the d states 1 to 9 points more of the valence edge, in one made the lowest empty state another band's, and moved the d states' centre up by up to 0.4 eV and the anion's p down by up to 0.6 in the five where those were compared, while another choice of orbitals often changes a share by 10 to 60% of itself."}, "notes": ["Our DFT code projects the states on free atoms' orbitals, made orthogonal by Löwdin's method, and our own script averages over energy, so counts and shares are approximate.", "A shell's centre is the mean energy of the middle 80% of its filled states, over all its element's atoms, and its marks are the means around their 10% and 90% points. Its count includes its share of the bonds, so a formally empty shell has one too.", "Energies are from the valence-band top, and states are counted down to −12 eV, or −17 for Ce 5d and Cl 3p. A shell may have gaps between its marks, so its centre is a mean and needn't be a level. Weight in a distant band can pull a mark far out, and the centre too.", "The U lowers the filled states of the shell that it acts on and raises the empty ones, so these figures depend on its size.", "The shares of the highest filled and the lowest empty state are means over any states that are degenerate with them. Those within 0.3 eV can differ, since a flatter band nearby can outweigh that state.", "The rest of the states lies in shells that aren't named, such as most elements' outer s, or in no orbital, as between the atoms. Most metals' empty p shells aren't projected on, so their neighbours' counts and shares take in part of that weight.", "The d shell of Ce is wide enough to take in part of the neighbours' states, so its weight in the filled states can be too high.", "These states are calculated without spin–orbit coupling, which would split Ce 4f.", "The remaining notes are on the crystal's structure and ground state.", "In our tests on five chlorides and bromides, the gap in r²SCAN with a U was up to 1.5 eV too narrow.", "r²SCAN+U+rVV10 can choose the wrong magnetic order, or give one to a crystal that really has none."], "caution": "The crystal's structure or ground state is in some doubt; see the notes after the results.", "structure": {"cell": {"a": 6.404, "b": 7.679, "c": 6.127, "beta": 108.66}, "sites": [["Li", "2i", 0, 0.2837, 0], ["Ce", "1d", 0.5, 0, 0], ["Mn", "1e", 0.5, 0.5, 0], ["Cl", "2m", 0.232, 0, 0.2392], ["Cl", "2n", 0.2531, 0.5, 0.2267], ["Cl", "4o", 0.2557, 0.2545, 0.7502]], "relaxed_in": "r²SCAN+U+rVV10 (U = 1.7 eV on Mn)", "starting_structure": "a calculated one from the Alexandria database"}, "values": {"filled_shells": {"Ce 5d": {"electrons_per_atom": 2.0, "centre_eV": null, "lower_mark_eV": null, "upper_mark_eV": -2.4}, "Ce 4f": {"electrons_per_atom": 1.0, "centre_eV": -2.03, "lower_mark_eV": -2.9, "upper_mark_eV": -0.9}, "Mn 3d": {"electrons_per_atom": 5.2, "centre_eV": -3.01, "lower_mark_eV": -4.1, "upper_mark_eV": -0.8}, "Cl 3p": {"electrons_per_atom": 5.5, "centre_eV": -2.46, "lower_mark_eV": -3.8, "upper_mark_eV": -1.2}}, "shares_within_0.3_eV_of_the_valence_band_top_percent": {"Cl 3p": 56, "Mn 3d": 32, "Ce 4f": 6, "Ce 5d": 2, "the rest": 3}, "shares_within_0.3_eV_of_the_conduction_band_bottom_percent": {"Ce 4f": 96, "Cl 3p": 3}, "shares_of_the_highest_filled_state_percent": {"Cl 3p": 56, "Mn 3d": 30, "Ce 4f": 12, "the rest": 2}, "shares_of_the_lowest_empty_state_percent": {"Ce 4f": 100}, "other_spins_edge_below_the_valence_band_top_eV": 0.79, "other_spins_edge_above_the_conduction_band_bottom_eV": 0.05, "top_and_bottom_have_opposite_spins": false}, "ground_state": {"method": "r²SCAN+U+rVV10", "program": "our DFT code", "energy_above_hull_meV_per_atom": 42, "magnetic_order": "ferromagnetic", "kind_of_order_is_decided_in_this_method": false}, "notes_on_the_results": {"notes": ["Part of Ce 5d lies far down, among the s bands, which pull its lower mark down to −14.9 eV, and can pull its centre too, which comes out at −5.11 eV, so neither is given as a value.", "The remaining notes are on the crystal's structure and ground state.", "The magnetic order is undecided, since the lowest states are too close to rank with confidence.", "The electrons with a U may settle in several states, and this is the lowest that a search found in this cell."]}, "run_times": {"this_property": ["Our DFT code, r²SCAN+U+rVV10 single point with density of states (12 atoms, 100 k-points, 720-point k-mesh for the density of states, spin-polarised): 1.7 min on 16 vCPUs (Intel Xeon)."]}}